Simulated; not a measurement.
{"series": "Pt through graphene with a single C vacancy, under biaxial tension", "what_changes": "the strain", "about": "These values are gathered from the members' own records, and the series may have further members that aren't given here. A pair of members is compared in the methods that have both. The methods disagree on it if two put it in opposite orders, each by more than any stated margin, and it's otherwise too close to tell if one is within that margin. Signs are counted likewise. A percentage is null where the mean size is within the margin. Agreement between methods doesn't show that they're right.", "quantities": [{"quantity": "the barrier for one neutral atom to pass through, from where it lands on the upper face (0 where it falls into the opening; a low one can hide a deep trap, as it leaves out the energy to get away), in eV", "methods_and_checks": ["Plane-wave PAW DFT in our DFT code, on a neutral, free-standing sheet. r²SCAN+rVV10 (in TaS₂ and NbS₂, rev-vdW-DF2) relaxed the minima and paths, which the learned potential PET-MAD-S 1.6 proposed, and the other functionals are single points at its structures. The barriers are unchecked, as we found no measured one for a metal's passage through a known opening. Against related measurements, mostly on supported sheets or bulk crystals, r²SCAN+rVV10 missed two of our marks. Taking a top under the free atom's energy plus 0.3 eV as passable, it gave 4 of 5 reported outcomes (3 of them inferred with DFT's help), but not the only one that was blocked, Au at bilayer silica. For K on graphene it gave a binding 46% (0.46 eV) stronger, and a height just over 7% lower, than those on graphite, against marks of 25% and 7%. It met our marks on 6 bond lengths in graphene's holes (1.2% off on average; 4 are EXAFS fits of N-doped carbon powders) and on adatoms' sites and magnetism (5 of 6 right, but not Co's site). The search can miss a lower path or minimum. A second one, with other random starts and twice the effort, moved 5 of 58 random cases' barriers by over 0.1 eV: one down by 0.4 eV (53%), and four up by 8 to 14%. Another learned potential led DFT to a barrier over 0.1 eV lower in 2 of 27 (by 4 to 5%), and to such a deeper minimum in 1 of 28 (by 7% of its binding). Cells about twice as large moved 10 barriers by 0.05 eV on average (1.5% of their mean, but 45% of the smallest), and their binding energies by up to 7%, though the cases that depend most on the k-mesh weren't among them. In 4 cases VASP, on the same structures, differed by up to 0.02 eV in the barrier (at most 8%) and up to 0.13 eV in the binding energy (29% of that one)."], "members": [{"member": "0%", "note": "In r²SCAN+rVV10 the opening holds the atom 5.8 eV more tightly than the perfect sheet does, so getting away costs more than passing.", "r²SCAN+rVV10": 3.18, "HSE06+rVV10": 3.33, "rev-vdW-DF2": 3.23, "RPBE": 3.35}, {"member": "2%", "note": "In r²SCAN+rVV10 the opening holds the atom 6.1 eV more tightly than the perfect sheet does, so getting away costs more than passing.", "r²SCAN+rVV10": 2.27, "HSE06+rVV10": 2.34, "rev-vdW-DF2": 2.47, "RPBE": 2.71}, {"member": "4%", "note": "In r²SCAN+rVV10 the opening holds the atom 6.4 eV more tightly than the perfect sheet does, so getting away costs more than passing.", "r²SCAN+rVV10": 1.45, "HSE06+rVV10": 1.54, "rev-vdW-DF2": 1.58, "RPBE": 1.75}, {"member": "6%", "note": "In r²SCAN+rVV10 the opening holds the atom 6.4 eV more tightly than the perfect sheet does, so getting away costs more than passing.", "r²SCAN+rVV10": 0.94, "HSE06+rVV10": 1.02, "rev-vdW-DF2": 1.02, "RPBE": 1.13}], "agreement": {"margin": 0.1, "all methods": {"on_each_member's_sign": {"agree": 4, "disagree": 0}, "on_each_pair's_order": {"agree": 6, "disagree": 0}}, "HSE06+rVV10 against r²SCAN+rVV10": {"on_each_member's_sign": {"agree": 4, "disagree": 0}, "on_each_pair's_order": {"agree": 6, "disagree": 0}, "mean_difference": 0.0975, "mean_absolute_difference_as_percent_of_the_mean_size": 5.0, "mean_absolute_difference_in_changes_between_members_as_percent_of_their_mean_size": 3.3}, "rev-vdW-DF2 against r²SCAN+rVV10": {"on_each_member's_sign": {"agree": 4, "disagree": 0}, "on_each_pair's_order": {"agree": 6, "disagree": 0}, "mean_difference": 0.115, "mean_absolute_difference_as_percent_of_the_mean_size": 5.9, "mean_absolute_difference_in_changes_between_members_as_percent_of_their_mean_size": 6.6}, "RPBE against r²SCAN+rVV10": {"on_each_member's_sign": {"agree": 4, "disagree": 0}, "on_each_pair's_order": {"agree": 6, "disagree": 0}, "mean_difference": 0.275, "mean_absolute_difference_as_percent_of_the_mean_size": 14.0, "mean_absolute_difference_in_changes_between_members_as_percent_of_their_mean_size": 12.2}}}, {"quantity": "the atom's binding energy in the deepest minimum that was found at the opening with the sheet's atoms in their places, from the free atom (positive where it binds), in eV", "methods_and_checks": ["Plane-wave PAW DFT in our DFT code, on a neutral, free-standing sheet. r²SCAN+rVV10 (in TaS₂ and NbS₂, rev-vdW-DF2) relaxed the minima and paths, which the learned potential PET-MAD-S 1.6 proposed, and the other functionals are single points at its structures. The barriers are unchecked, as we found no measured one for a metal's passage through a known opening. Against related measurements, mostly on supported sheets or bulk crystals, r²SCAN+rVV10 missed two of our marks. Taking a top under the free atom's energy plus 0.3 eV as passable, it gave 4 of 5 reported outcomes (3 of them inferred with DFT's help), but not the only one that was blocked, Au at bilayer silica. For K on graphene it gave a binding 46% (0.46 eV) stronger, and a height just over 7% lower, than those on graphite, against marks of 25% and 7%. It met our marks on 6 bond lengths in graphene's holes (1.2% off on average; 4 are EXAFS fits of N-doped carbon powders) and on adatoms' sites and magnetism (5 of 6 right, but not Co's site). The search can miss a lower path or minimum. A second one, with other random starts and twice the effort, moved 5 of 58 random cases' barriers by over 0.1 eV: one down by 0.4 eV (53%), and four up by 8 to 14%. Another learned potential led DFT to a barrier over 0.1 eV lower in 2 of 27 (by 4 to 5%), and to such a deeper minimum in 1 of 28 (by 7% of its binding). Cells about twice as large moved 10 barriers by 0.05 eV on average (1.5% of their mean, but 45% of the smallest), and their binding energies by up to 7%, though the cases that depend most on the k-mesh weren't among them. In 4 cases VASP, on the same structures, differed by up to 0.02 eV in the barrier (at most 8%) and up to 0.13 eV in the binding energy (29% of that one)."], "members": [{"member": "0%", "r²SCAN+rVV10": 7.5, "HSE06+rVV10": 7.34, "rev-vdW-DF2": 7.41, "RPBE": 6.43}, {"member": "2%", "r²SCAN+rVV10": 8.02, "HSE06+rVV10": 7.99, "rev-vdW-DF2": 8.02, "RPBE": 6.99}, {"member": "4%", "r²SCAN+rVV10": 8.43, "HSE06+rVV10": 8.37, "rev-vdW-DF2": 8.51, "RPBE": 7.46}, {"member": "6%", "r²SCAN+rVV10": 8.71, "HSE06+rVV10": 8.59, "rev-vdW-DF2": 8.88, "RPBE": 7.81}], "agreement": {"margin": 0.1, "all methods": {"on_each_member's_sign": {"agree": 4, "disagree": 0}, "on_each_pair's_order": {"agree": 6, "disagree": 0}}, "HSE06+rVV10 against r²SCAN+rVV10": {"on_each_member's_sign": {"agree": 4, "disagree": 0}, "on_each_pair's_order": {"agree": 6, "disagree": 0}, "mean_difference": -0.0925, "mean_absolute_difference_as_percent_of_the_mean_size": 1.1, "mean_absolute_difference_in_changes_between_members_as_percent_of_their_mean_size": 11.1}, "rev-vdW-DF2 against r²SCAN+rVV10": {"on_each_member's_sign": {"agree": 4, "disagree": 0}, "on_each_pair's_order": {"agree": 6, "disagree": 0}, "mean_difference": 0.04, "mean_absolute_difference_as_percent_of_the_mean_size": 1.0, "mean_absolute_difference_in_changes_between_members_as_percent_of_their_mean_size": 21.3}, "RPBE against r²SCAN+rVV10": {"on_each_member's_sign": {"agree": 4, "disagree": 0}, "on_each_pair's_order": {"agree": 6, "disagree": 0}, "mean_difference": -0.993, "mean_absolute_difference_as_percent_of_the_mean_size": 12.2, "mean_absolute_difference_in_changes_between_members_as_percent_of_their_mean_size": 14.1}}}]}